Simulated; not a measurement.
{"property": "segregation of a dopant, solute or vacancy to a planar fault", "host": "Ru", "host_structure": "hcp", "fault": "I1 stacking fault on (0 0 0 1)", "guest": "Pt on a site of Ru", "series": ["Guests on sites of Ru at the I1 stacking fault on (0 0 0 1) in hcp Ru"], "definition": "A segregation energy is that of the cell with the guest at a site, less that with it at the reference, 10.7 Å from the fault's middle. A negative one means that the fault binds the guest.", "method": "r²SCAN, with plane waves and PAW, in a fixed periodic cell of 132 sites, in which the faults lie 23 Å apart and the guest 9.4 Å from its images. The learned potential PET-MAD, which knows no charge, relaxed 15 starts, with the guest or its neighbours pushed off each site. r²SCAN relaxed every atom, from each ideal site, keeping each start's symmetry. The plane waves faded out smoothly about a cutoff of 570 eV, with Gaussian smearing of 0.2 eV, and energies are taken to zero width. It was relaxed on 4×4×1 k-points, and its energy is on 7×7×2. The DFT code's search for lower electronic states ran on each final structure, on the coarser mesh, and included magnetic ones. PBEsol and RPBE repeated the main sites as single points on r²SCAN's structures, at 360 and 360 eV. The structures were scaled by 0.996 for PBEsol and 1.011 for RPBE, which brings the pure host to that functional's own volume. There is no spin–orbit coupling, and no vibration or temperature. Neighbours are listed out to 3.22 Å, or to 1.22 times the nearest one's distance if that is more.", "known_errors": "No segregation energy has been checked directly. The changes that they imply in an intrinsic fault's energy missed their check against four measured alloys of Cu and Ag, with 5 to 10% of solute: all fell, as measured, but the median error was 75% (8 mJ/m²), and the three of Cu fell too far. Wider or longer cells, or denser k-meshes, moved the energies of ten substitutional solutes in nonmagnetic elemental metals by 0.005 eV (5%) on average, and at most by 0.02. Larger cells weren't tried in compounds. A search with three times the starts and no symmetry changed one of 13 cases drawn at random, none of them an interstitial, by over 0.01 eV. That was Ni in TiN, by 0.06, which can leave its site in several directions. A metal's expansion is an estimate, corrected by the finer mesh's stress and a guessed stiffness, and can differ by 0.05 Å from its relaxed structure's.", "doubts": ["Some of these results are doubtful; see the notes after them."], "segregation_energy_on_the_site_nearest_the_fault's_middle_eV": {"r2SCAN": -0.262, "PBEsol": -0.241, "RPBE": -0.239}, "agreement": "The methods agree on the sign. They span 0.023, or 9% of their mean size.", "sites": [{"height_ang": 0.0, "segregation_energy_eV": {"r2SCAN": -0.262, "PBEsol": -0.241, "RPBE": -0.239}, "r2SCAN": {"without_the_guest": {"stacking": "cubic", "neighbours_ang": "6 Ru at 2.673, 6 Ru at 2.704", "bader_charge_e": -0.01}, "neighbours_ang": "4 Ru at 2.692, 2 Ru at 2.697, 6 Ru at 2.742", "move_off_the_site_ang": 0.0, "bader_charge_e": -0.57, "segregation_on_the_coarser_mesh_eV": -0.26}}, {"height_ang": -2.17, "segregation_energy_eV": {"r2SCAN": -0.11, "PBEsol": -0.101, "RPBE": -0.101}, "r2SCAN": {"without_the_guest": {"stacking": "hexagonal", "neighbours_ang": "3 Ru at 2.622, 3 Ru at 2.673, 6 Ru at 2.704", "bader_charge_e": 0.0}, "neighbours_ang": "3 Ru at 2.671, 3 Ru at 2.707, 6 Ru at 2.721", "move_off_the_site_ang": 0.02, "bader_charge_e": -0.57, "segregation_on_the_coarser_mesh_eV": -0.101}}, {"height_ang": -4.28, "segregation_energy_eV": {"r2SCAN": 0.061}, "r2SCAN": {"without_the_guest": {"stacking": "hexagonal", "neighbours_ang": "3 Ru at 2.622, 3 Ru at 2.643, 6 Ru at 2.704", "bader_charge_e": 0.01}, "neighbours_ang": "3 Ru at 2.658, 3 Ru at 2.667, 6 Ru at 2.723", "move_off_the_site_ang": 0.01, "bader_charge_e": -0.56, "segregation_on_the_coarser_mesh_eV": 0.056}}, {"height_ang": -8.55, "segregation_energy_eV": {"r2SCAN": -0.05}, "r2SCAN": {"without_the_guest": {"stacking": "hexagonal", "neighbours_ang": "3 Ru at 2.641, 3 Ru at 2.649, 6 Ru at 2.704", "bader_charge_e": 0.0}, "neighbours_ang": "1 Ru at 2.670, 5 Ru at 2.677, 6 Ru at 2.723", "move_off_the_site_ang": 0.01, "bader_charge_e": -0.57, "segregation_on_the_coarser_mesh_eV": -0.05}}, {"height_ang": -10.68, "role": "the reference", "stands_at_eV": 0.0, "r2SCAN": {"without_the_guest": {"stacking": "hexagonal", "neighbours_ang": "6 Ru at 2.640, 6 Ru at 2.704", "bader_charge_e": 0.0}, "neighbours_ang": "3 Ru at 2.668, 3 Ru at 2.673, 6 Ru at 2.723", "move_off_the_site_ang": 0.0, "bader_charge_e": -0.56}}], "change_in_the_fault's_energy_for_each_percent_of_those_sites_mJ_per_m2": {"about": "It's an estimate for dilute guests spread at random, with no segregation. One part sums the energies on the 5 atomic planes of Ru nearest the fault, and is uncertain by about 6.3, from the reference alone. The other is from the fault's own stress, as each per cent changes the lattice by +0.04%, taken as alike along all axes.", "r2SCAN": -8.5, "its_parts": {"from_the_sites": -9.1, "from_the_lattice": 0.6}}, "relaxation_volume_at_the_reference_from_the_cell's_pressure_r2SCAN_ang3": 1.6, "clean_fault_r2SCAN": {"energy_mJ_per_m2": 353, "expansion_along_the_normal_ang": 0.04, "volume_for_each_site_ang3": 13.52}, "perfect_crystal_r2SCAN": {"space_group": "P6_3/mmc (194)", "unstrained_cell_to_which_the_indices_refer": {"a_ang": 2.704, "b_ang": 2.704, "c_ang": 4.263, "alpha": 90.0, "beta": 90.0, "gamma": 120.0}, "bulk_modulus_at_fixed_shape_and_sites_GPa": 338}, "structures_r2SCAN": {"about": "The atoms are those nearest the guest, in Å from it, with z along the fault's normal.", "cell_ang": [[8.113, -4.684, 0.0], [0.0, 9.368, 0.0], [-1.352, 0.781, 23.483]], "at_a_height_of_0.0_ang": ["Pt 0.000 0.000 0.000", "Ru 0.005 1.566 -2.190", "Ru 1.353 0.787 2.190", "Ru -1.353 -0.787 -2.190", "Ru -0.005 -1.566 2.190", "Ru -1.363 0.787 2.190", "Ru 1.363 -0.787 -2.190", "Ru 2.742 0.000 0.001", "Ru 1.371 -2.375 0.001", "Ru -2.742 0.000 -0.001", "Ru -1.371 2.375 -0.001", "Ru 1.372 2.376 0.000", "Ru -1.372 -2.376 0.000", "Ru 2.699 -1.558 2.171", "Ru -2.699 1.558 -2.171", "Ru -0.004 3.125 2.171", "Ru 2.708 1.558 -2.171", "Ru -2.708 -1.558 2.171", "Ru 0.004 -3.125 -2.171", "Ru 0.007 -0.004 -4.286", "Ru -0.007 0.004 4.286", "Ru 1.348 -3.901 2.175", "Ru -1.348 3.901 -2.175", "Ru 2.710 -3.127 -2.174", "Ru 4.063 -0.783 -2.174", "Ru -4.063 0.783 2.174", "Ru -2.710 3.127 2.174", "Ru -4.056 -2.342 0.000", "Ru 0.000 4.684 0.000", "Ru -4.056 2.342 0.000"], "at_the_reference": ["Pt 0.000 0.000 0.000", "Ru -1.358 0.784 2.157", "Ru 1.358 0.790 -2.156", "Ru -0.005 -1.571 -2.156", "Ru 1.369 0.784 2.158", "Ru 0.006 -1.577 2.158", "Ru -1.368 0.790 -2.157", "Ru 2.723 0.003 0.000", "Ru 1.359 -2.360 0.000", "Ru -2.723 0.003 -0.001", "Ru -1.364 2.357 -0.001", "Ru 1.364 2.357 0.000", "Ru -1.360 -2.360 0.000", "Ru 2.700 -1.559 -2.129", "Ru -2.700 -1.565 2.130", "Ru 0.005 3.120 2.130", "Ru -2.710 -1.559 -2.129", "Ru -0.005 3.126 -2.129", "Ru 2.710 -1.565 2.130", "Ru -0.010 0.006 -4.263", "Ru 0.004 -0.003 4.275", "Ru -4.054 0.778 2.133", "Ru -2.701 3.122 2.133", "Ru 4.055 0.784 -2.132", "Ru 1.349 -3.903 -2.132", "Ru 1.359 -3.909 2.134", "Ru -2.712 3.128 -2.132", "Ru 4.056 2.342 0.000", "Ru 0.000 -4.684 0.000", "Ru -4.056 2.342 0.001"]}, "notes_on_the_results": {"doubts": ["The two farthest sites differ by 0.050 eV, or 19% of the largest energy near the fault, so the reference is that uncertain."]}, "run_times": ["r²SCAN relaxation of the perfect crystal, in the DFT code (2 atoms): 19 s on 8 vCPUs (AMD EPYC).", "r²SCAN relaxation of a fault, with single points of it and of the perfect crystal, in the DFT code (11 atoms): 214 s on 16 vCPUs (AMD EPYC).", "a search of a guest's sites and forms on the learned potential PET-MAD (132 atoms): 43 s on 16 vCPUs (Intel Xeon).", "r²SCAN runs of the wide cell without a guest, in the DFT code, 2 runs (132 atoms): 149 to 324 s each on 16 vCPUs (AMD EPYC).", "r²SCAN relaxation and single point of a guest at one site, in the DFT code, 5 runs (132 atoms): 3,234 to 4,515 s each on 16 vCPUs (AMD EPYC).", "PBEsol search for the perfect crystal's volume, in the DFT code (2 atoms): 7 s on 8 vCPUs (AMD EPYC).", "PBEsol single points on r²SCAN's structures, in the DFT code, 3 runs (132 atoms): 692 to 920 s each on 16 vCPUs (AMD EPYC).", "RPBE search for the perfect crystal's volume, in the DFT code (2 atoms): 9 s on 8 vCPUs (AMD EPYC).", "RPBE single points on r²SCAN's structures, in the DFT code, 3 runs (132 atoms): 818 to 857 s each on 16 vCPUs (AMD EPYC)."]}